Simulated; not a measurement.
{"material": "RhBi on diamond(110)", "family": "contacts to diamond", "design": {"semiconductor": "diamond", "face": "(110)", "contact": "RhBi", "termination": null}, "name": "RhBi on diamond(110)", "semiconductor": "diamond", "semiconductor_face": "(110)", "contact": "RhBi", "contact_structure": "relaxed from COD 9008914", "contact_space_group": "P6_3/mmc", "spin": "none, so any magnetic order is left out", "terminating_element": null, "segregated_element": null, "method": "Periodic cells of alternating semiconductor and contact, each with two interfaces and its own orientation of the contact, which takes the strain. The learned potential PET-MAD chose each cell's endings and arrangement. Our DFT code then relaxed all but the semiconductor's middle in r²SCAN (PAW, 480 eV). A barrier joins r²SCAN's Fermi level to the bulk's HSE06 band edges through the electrostatic potential in that middle, with spin–orbit coupling in the valence edge. It and the interface energy are means of the cell's two interfaces. The interface energy is against the bulk semiconductor and the strained contact, whose strain energy is the learned potential's, at the chemical potentials given, which are in the middle of any range that is left free, and against the pure element for any added atoms. That with no reservoir has each cell at the potentials that favour it least, of those that the two crystals allow. A relaxation has settled once its forces are under 0.12 eV/Å and the next step promises under 0.03 eV, or once they are under 0.35 eV/Å and two steps have gained under 0.03 eV.", "check_against_measurements": {"summary": "This method failed its comparison with measurements on such contacts. Against published hole barriers of 38 contacts on bare or terminated diamond, it was 0.62 eV off (root mean square), and 0.31 eV too high on average. The difference between two contacts or terminations was 0.66 eV off, which ties with the 0.67 eV of predicting none. Compounds and interface energies are unchecked. That comparison came before terminated faces were made to keep their order, and a rerun of most of those cases was no better. The calculated gap is 5.30 eV, against a measured 5.47 (as quoted by Baumann and Nemanich, Journal of Applied Physics 83, 2072, 1998). So these values are this method's, and aren't known to be a real contact's.", "properties": {}}, "notes": ["with one cell, the barrier is that of the arrangement found, and another search could give a different one", "every interface is clean and at 0 K; the search lets the outer 3 to 4 Å of each crystal mix, which for a reactive metal can take up most or all of the contact, as that may be only 11 Å thick", "the search is short and can miss the lowest arrangement, and the barriers have no image lowering or band bending", "the k-mesh is shifted to leave out the zone's centre, so states at a band's very edge aren't sampled; a negative barrier means that the Fermi level lies in the band, and its size is rough", "VASP supplied the band edges' small steps from the k-mesh to the true extrema, and the spin–orbit shift"], "electron_barrier_eV": 4.26, "hole_barrier_eV": 1.04, "hse06_band_gap_eV": 5.3, "interface_energy_J_per_m2": 3.93, "interface_energy_with_no_reservoir_J_per_m2": 4.03, "values_are": "means over the cells", "cells_without_a_result": 0, "barrier_standard_error_eV": 0.14, "barrier_standard_error_is": "from the 0.14 eV by which such a contact's cells usually scatter", "chemical_potentials_against_the_elements_eV": {"C": 0.0, "Rh": -0.19, "Bi": -0.19}, "cells": [{"contact_face": "(0001)", "contact_strains_percent": [6.7, -5.2], "area_angstrom2": 44.8, "formula": "C130Bi12Rh15", "electron_barrier_eV": 4.26, "hole_barrier_eV": 1.04, "interface_energy_J_per_m2": 3.93, "k_mesh": [6, 4, 1], "largest_force_eV_per_angstrom": 0.214, "relaxation_settled": true, "thickest_mixed_layer_angstrom": 0.0, "contact_atoms": 27, "contact_atoms_over_3.6_angstrom_from_the_semiconductors": 15, "structure_from_the_learned_potential": {"lattice_angstrom": [[2.518, 3.561, 0.0], [-7.553, 7.121, 0.0], [1.426, 0.45, 29.466]], "species": ["Rh", "Rh", "Rh", "Bi", "Bi", "Bi", "Rh", "Rh", "Rh", "C", "C", "C", "C", "C", "C", "C", "C", "C", "C", "C", "C", "C", "C", "C", "C", "C", "C", "C", "C", "C", "C", "C", "C", "C", "C", "C", "C", "C", "C", "C", "C", "C", "C", "C", "C", "C", "C", "C", "C", "C", "C", "C", "C", "C", "C", "C", "C", "C", "C", "C", "C", "C", "C", "C", "C", "C", "C", "C", "C", "C", "C", "C", "C", "C", "C", "C", "C", "C", "C", "C", "C", "C", "C", "C", "C", "C", "C", "C", "C", "C", "C", "C", "C", "C", "C", "C", "C", "C", "C", "C", "C", "C", "C", "C", "C", "C", "C", "C", "C", "C", "C", "C", "C", "C", "C", "C", "C", "C", "C", "C", "C", "C", "C", "C", "C", "C", "C", "C", "C", "C", "C", "C", "C", "C", "C", "C", "C", "C", "C", "Rh", "Rh", "Rh", "Bi", "Bi", "Bi", "Rh", "Rh", "Rh", "Bi", "Bi", "Bi", "Rh", "Rh", "Rh", "Bi", "Bi", "Bi"], "cartesian_positions_angstrom": [[-6.926, 7.442, -11.318], [-2.577, 7.382, -11.295], [-0.904, 3.536, -11.228], [-4.678, 8.591, -10.032], [-2.912, 5.076, -9.882], [-1.286, 1.182, -9.446], [-1.137, 3.741, -8.41], [-2.605, 7.892, -8.402], [-6.341, 7.215, -8.41], [-1.244, 5.37, -6.987], [1.269, 1.78, -6.985], [-2.529, 6.223, -6.97], [-4.979, 9.711, -6.93], [-2.462, 2.644, -6.923], [-3.841, 5.423, -6.93], [-0.028, 2.619, -6.906], [-5.089, 6.24, -6.831], [-3.731, 8.895, -6.814], [-1.253, 1.843, -6.819], [-2.506, 3.597, -5.707], [1.266, 4.406, -5.697], [-3.785, 4.453, -5.702], [-1.245, 4.475, -5.686], [-5.018, 10.673, -5.685], [0.003, 3.568, -5.679], [-2.513, 7.105, -5.67], [-6.292, 8.027, -5.67], [-5.045, 7.161, -5.637], [-3.766, 7.972, -5.639], [-2.517, 2.684, -4.424], [-1.25, 5.344, -4.412], [-1.261, 1.78, -4.409], [-3.777, 5.341, -4.418], [-2.508, 6.225, -4.41], [1.258, 1.787, -4.409], [-0.005, 2.67, -4.413], [-5.027, 9.79, -4.412], [-5.038, 6.234, -4.399], [-3.768, 8.894, -4.4], [-5.036, 7.121, -3.147], [-3.777, 8.011, -3.147], [-2.518, 3.561, -3.147], [-1.259, 4.451, -3.147], [-2.518, 7.121, -3.147], [-3.777, 4.451, -3.147], [-5.036, 10.682, -3.147], [-6.294, 8.011, -3.147], [0.0, 3.561, -3.147], [1.259, 4.451, -3.147], [-3.777, 8.902, -1.888], [-5.036, 6.231, -1.888], [-1.259, 5.341, -1.888], [-2.518, 2.67, -1.888], [-3.777, 5.341, -1.888], [-2.518, 6.231, -1.888], [1.259, 1.78, -1.888], [-5.036, 9.792, -1.888], [-1.259, 1.78, -1.888], [0.0, 2.67, -1.888], [-5.036, 7.121, -0.629], [-3.777, 8.011, -0.629], [-2.518, 3.561, -0.629], [-1.259, 4.451, -0.629], [-2.518, 7.121, -0.629], [-3.777, 4.451, -0.629], [-7.553, 7.121, -0.629], [-6.294, 8.011, -0.629], [0.0, 3.561, -0.629], [1.259, 4.451, -0.629], [-3.777, 8.902, 0.629], [-5.036, 6.231, 0.629], [-1.259, 5.341, 0.629], [-2.518, 2.67, 0.629], [-3.777, 5.341, 0.629], [-2.518, 6.231, 0.629], [1.259, 1.78, 0.629], [-5.036, 9.792, 0.629], [-1.259, 1.78, 0.629], [0.0, 2.67, 0.629], [-5.036, 7.121, 1.888], [-3.777, 8.011, 1.888], [-2.518, 3.561, 1.888], [-1.259, 4.451, 1.888], [-2.518, 7.121, 1.888], [-3.777, 4.451, 1.888], [-5.036, 10.682, 1.888], [-6.294, 8.011, 1.888], [0.0, 3.561, 1.888], [1.259, 4.451, 1.888], [-3.777, 8.902, 3.147], [-5.036, 6.231, 3.147], [-1.259, 5.341, 3.147], [-2.518, 2.67, 3.147], [-3.777, 5.341, 3.147], [-2.518, 6.231, 3.147], [-6.294, 8.902, 3.147], [-5.036, 9.792, 3.147], [-1.259, 1.78, 3.147], [0.0, 2.67, 3.147], [-2.52, 3.565, 4.392], [-1.26, 4.45, 4.399], [-0.004, 0.004, 4.404], [-6.295, 8.006, 4.404], [-3.778, 4.456, 4.403], [-2.514, 7.12, 4.414], [-0.006, 3.557, 4.408], [-5.036, 7.123, 4.407], [1.252, 4.447, 4.406], [-3.774, 8.007, 4.411], [-2.525, 2.68, 5.636], [-1.255, 5.339, 5.645], [-5.043, 9.796, 5.657], [-1.265, 1.788, 5.657], [-2.516, 6.227, 5.669], [-6.296, 8.901, 5.658], [0.002, 2.667, 5.668], [-3.786, 5.35, 5.665], [-5.053, 6.222, 5.662], [-3.792, 8.892, 5.675], [-2.532, 3.597, 6.882], [-1.255, 4.423, 6.895], [0.001, 3.558, 6.922], [-3.781, 4.472, 6.922], [-6.297, 8.004, 6.921], [1.251, 4.471, 6.933], [-2.507, 7.119, 6.951], [-5.048, 7.097, 6.933], [-0.007, 0.04, 6.949], [-3.787, 7.976, 6.95], [-5.048, 9.727, 8.074], [-2.564, 2.68, 8.069], [-1.208, 5.341, 8.091], [1.284, 1.826, 8.155], [-3.836, 8.929, 8.168], [-1.311, 1.877, 8.171], [-2.461, 6.146, 8.181], [-3.772, 5.345, 8.225], [-0.0, 2.671, 8.234], [-5.054, 6.199, 8.237], [-3.698, 3.678, 9.654], [0.055, 4.365, 9.653], [-5.151, 7.827, 9.661], [-5.015, 10.38, 10.684], [-3.386, 6.473, 11.122], [-1.611, 2.992, 11.273], [-5.418, 7.989, 12.478], [-3.727, 4.17, 12.547], [0.63, 4.146, 12.563], [0.116, 1.825, 14.01], [-3.236, 9.051, 13.813], [-1.558, 5.371, 13.944], [0.442, 4.216, 15.399], [-5.313, 7.8, 15.311], [-3.701, 4.232, 15.357], [-1.648, 2.95, 16.898], [-4.985, 10.2, 16.701], [-3.32, 6.639, 16.779]]}, "structure_relaxed_in_r2scan": {"lattice_angstrom": [[2.518, 3.561, 0.0], [-7.553, 7.121, 0.0], [1.33, 0.398, 29.394]], "species": ["Rh", "Rh", "Rh", "Bi", "Bi", "Bi", "Rh", "Rh", "Rh", "C", "C", "C", "C", "C", "C", "C", "C", "C", "C", "C", "C", "C", "C", "C", "C", "C", "C", "C", "C", "C", "C", "C", "C", "C", "C", "C", "C", "C", "C", "C", "C", "C", "C", "C", "C", "C", "C", "C", "C", "C", "C", "C", "C", "C", "C", "C", "C", "C", "C", "C", "C", "C", "C", "C", "C", "C", "C", "C", "C", "C", "C", "C", "C", "C", "C", "C", "C", "C", "C", "C", "C", "C", "C", "C", "C", "C", "C", "C", "C", "C", "C", "C", "C", "C", "C", "C", "C", "C", "C", "C", "C", "C", "C", "C", "C", "C", "C", "C", "C", "C", "C", "C", "C", "C", "C", "C", "C", "C", "C", "C", "C", "C", "C", "C", "C", "C", "C", "C", "C", "C", "C", "C", "C", "C", "C", "C", "C", "C", "C", "Rh", "Rh", "Rh", "Bi", "Bi", "Bi", "Rh", "Rh", "Rh", "Bi", "Bi", "Bi", "Rh", "Rh", "Rh", "Bi", "Bi", "Bi"], "cartesian_positions_angstrom": [[-6.804, 7.37, -11.292], [-2.51, 7.538, -11.272], [-0.894, 3.608, -11.167], [-4.651, 8.581, -9.923], [-2.841, 5.204, -9.864], [-1.298, 1.17, -9.592], [-1.186, 3.678, -8.39], [-2.497, 7.836, -8.397], [-6.415, 7.26, -8.422], [-1.244, 5.358, -6.965], [1.258, 1.78, -6.97], [-2.527, 6.223, -6.959], [-4.98, 9.709, -6.938], [-2.467, 2.653, -6.882], [-3.849, 5.408, -6.927], [-0.023, 2.637, -6.879], [-5.092, 6.248, -6.846], [-3.724, 8.888, -6.827], [-1.248, 1.896, -6.74], [-2.52, 3.61, -5.68], [1.275, 4.389, -5.706], [-3.793, 4.462, -5.688], [-1.25, 4.476, -5.674], [-5.016, 10.657, -5.689], [0.003, 3.582, -5.671], [-2.518, 7.104, -5.664], [-6.3, 8.025, -5.668], [-5.051, 7.158, -5.652], [-3.768, 7.973, -5.642], [-2.516, 2.678, -4.414], [-1.255, 5.349, -4.406], [-1.252, 1.792, -4.408], [-3.779, 5.344, -4.407], [-2.514, 6.225, -4.406], [1.252, 1.786, -4.406], [0.001, 2.675, -4.408], [-5.035, 9.785, -4.409], [-5.037, 6.235, -4.402], [-3.772, 8.902, -4.394], [-5.036, 7.121, -3.147], [-3.777, 8.011, -3.147], [-2.518, 3.561, -3.147], [-1.259, 4.451, -3.147], [-2.518, 7.121, -3.147], [-3.777, 4.451, -3.147], [-5.036, 10.682, -3.147], [-6.294, 8.011, -3.147], [0.0, 3.561, -3.147], [1.259, 4.451, -3.147], [-3.777, 8.902, -1.888], [-5.036, 6.231, -1.888], [-1.259, 5.341, -1.888], [-2.518, 2.67, -1.888], [-3.777, 5.341, -1.888], [-2.518, 6.231, -1.888], [1.259, 1.78, -1.888], [-5.036, 9.792, -1.888], [-1.259, 1.78, -1.888], [0.0, 2.67, -1.888], [-5.036, 7.121, -0.629], [-3.777, 8.011, -0.629], [-2.518, 3.561, -0.629], [-1.259, 4.451, -0.629], [-2.518, 7.121, -0.629], [-3.777, 4.451, -0.629], [-7.553, 7.121, -0.629], [-6.294, 8.011, -0.629], [0.0, 3.561, -0.629], [1.259, 4.451, -0.629], [-3.777, 8.902, 0.629], [-5.036, 6.231, 0.629], [-1.259, 5.341, 0.629], [-2.518, 2.67, 0.629], [-3.777, 5.341, 0.629], [-2.518, 6.231, 0.629], [1.259, 1.78, 0.629], [-5.036, 9.792, 0.629], [-1.259, 1.78, 0.629], [0.0, 2.67, 0.629], [-5.036, 7.121, 1.888], [-3.777, 8.011, 1.888], [-2.518, 3.561, 1.888], [-1.259, 4.451, 1.888], [-2.518, 7.121, 1.888], [-3.777, 4.451, 1.888], [-5.036, 10.682, 1.888], [-6.294, 8.011, 1.888], [0.0, 3.561, 1.888], [1.259, 4.451, 1.888], [-3.777, 8.902, 3.147], [-5.036, 6.231, 3.147], [-1.259, 5.341, 3.147], [-2.518, 2.67, 3.147], [-3.777, 5.341, 3.147], [-2.518, 6.231, 3.147], [-6.294, 8.902, 3.147], [-5.036, 9.792, 3.147], [-1.259, 1.78, 3.147], [0.0, 2.67, 3.147], [-2.521, 3.561, 4.402], [-1.26, 4.448, 4.399], [-0.001, 0.006, 4.412], [-6.294, 8.012, 4.408], [-3.777, 4.453, 4.404], [-2.518, 7.124, 4.407], [0.002, 3.562, 4.405], [-5.039, 7.122, 4.404], [1.258, 4.453, 4.41], [-3.78, 8.01, 4.41], [-2.526, 2.674, 5.655], [-1.26, 5.338, 5.653], [-5.037, 9.781, 5.669], [-1.266, 1.788, 5.671], [-2.518, 6.231, 5.666], [-6.295, 8.903, 5.667], [0.001, 2.664, 5.664], [-3.783, 5.35, 5.664], [-5.041, 6.228, 5.665], [-3.775, 8.893, 5.677], [-2.526, 3.604, 6.901], [-1.244, 4.421, 6.908], [0.0, 3.546, 6.927], [-3.775, 4.473, 6.923], [-6.299, 7.996, 6.931], [1.236, 4.475, 6.95], [-2.499, 7.114, 6.949], [-5.046, 7.1, 6.935], [-0.016, 0.065, 6.966], [-3.775, 7.963, 6.942], [-5.046, 9.682, 8.002], [-2.57, 2.69, 8.086], [-1.201, 5.33, 8.104], [1.283, 1.82, 8.14], [-3.828, 8.921, 8.143], [-1.315, 1.867, 8.195], [-2.446, 6.166, 8.187], [-3.772, 5.355, 8.218], [0.001, 2.676, 8.232], [-5.055, 6.221, 8.228], [-3.794, 3.741, 9.655], [0.119, 4.318, 9.68], [-5.11, 7.9, 9.653], [-4.993, 10.409, 10.855], [-3.45, 6.377, 11.123], [-1.641, 2.996, 11.184], [-5.394, 7.974, 12.428], [-3.782, 4.042, 12.53], [0.515, 4.207, 12.552], [0.086, 1.834, 13.939], [-3.254, 9.035, 13.798], [-1.618, 5.313, 13.948], [0.441, 4.188, 15.377], [-5.398, 7.791, 15.277], [-3.738, 4.208, 15.326], [-1.704, 2.944, 16.857], [-5.046, 10.144, 16.716], [-3.341, 6.665, 16.705]]}}], "notes_on_the_results": {"notes": ["the search could add or remove atoms at the chemical potentials given, as if from a reservoir, and the interface energy includes what that gained; had the two crystals been their only source, with pure elements left over, the same cells would give 4.03 J/m², or less if those elements reacted in turn"]}, "run_times": ["structure search with the learned potential PET-MAD (157 atoms): 805 s on 16 vCPUs (Intel Xeon).", "r²SCAN relaxation in our DFT code (157 atoms): 395 s on 16 vCPUs (Intel Xeon).", "r²SCAN single point in our DFT code (157 atoms): 466 s on 16 vCPUs (Intel Xeon)."]}